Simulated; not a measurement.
{"formula": "Mo2C", "space_group": "Pnnm", "property": "plasma frequency and Fermi velocity", "method": {"name": "r²SCAN", "program": "The DFT code and BoltzTraP2 26.3.1", "known_error": "In our tests on 28 metals, its plasma frequencies missed the measured ones by 13% in the median and were mostly too high, most of all in the magnets Fe and FeSn, at 1.7 and 2.6 times the measured."}, "notes": ["BoltzTraP2 interpolated the bands from 1127 irreducible k-points. The sums over the Fermi surface are at 300 K, without spin–orbit coupling. The plasma frequency is Drude's, unscreened. All electrons are taken to have one mean free path λ, which isn't calculated. Correlations that make electrons heavier are left out."], "values": {"plasma_frequency_eV": 5.97, "rms_fermi_velocity_1e5_m_per_s": 5.47, "resistivity_times_mean_free_path_1e-16_ohm_m2": 7.99, "lowest_plasma_frequency_eV": 5.17, "highest_plasma_frequency_eV": 6.99, "resistivity_times_mean_free_path_along_best_axis_1e-16_ohm_m2": 6.01, "resistivity_times_mean_free_path_along_worst_axis_1e-16_ohm_m2": 10.1}, "structure": {"cell": {"a": 4.694, "b": 5.247, "c": 3.019}, "sites": [["Mo", "4g", 0.2415, 0.345, 0], ["C", "2a", 0, 0, 0]], "relaxed_in": "r²SCAN", "starting_structure": "a calculated one from the Alexandria database"}, "ground_state": {"method": "r²SCAN", "program": "dft", "energy_above_hull_meV_per_atom": 0, "magnetic_order": "none"}, "notes_on_the_results": {"notes": ["The plasma frequency is 6.99 eV along a, 5.60 along c and 5.17 along b, with a root mean square of 5.97.", "The resistivity times λ is 6.01 × 10⁻¹⁶ Ω m² along a, 9.13 along c and 10.1 along b, with a harmonic mean of 7.99."]}, "run_times": {"this_property": ["r²SCAN single point with band energies, 3 runs (6 atoms, 600 k-points): from 11 s to 19 s (both of those: bands at 320 k-points) on 4 vCPUs (AMD EPYC), summing to 45 s.", "r²SCAN single point with band energies, 2 runs (6 atoms, 600 k-points): 6 s (bands at 1,127 k-points) and 7 s (bands at 440 k-points) on 16 vCPUs (AMD EPYC).", "BoltzTraP2, band interpolation and Boltzmann transport, 3 runs (6 atoms, 6 bands): from 8 s (440 irreducible k-points) to 15 s (1,127 irreducible k-points) on 4 vCPUs (AMD EPYC), summing to 33 s.", "Together these used 8.7 vCPU-minutes."]}}